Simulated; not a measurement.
{"formula": "Rb3GdF6", "space_group": "C2/m", "property": "magnetic ordering temperature, exchange couplings and magnons", "method": {"name": "r²SCAN fit to collinear orders' energies, with a classical Monte Carlo", "program": "The DFT code and UppASD 6.0.2", "known_error": "Our tests had too few crystals with such spins to give its error."}, "notes": ["These values belong to the calculated collinear order, which may well not be the real one, and another order would have others.", "The couplings are from the energies of collinear orders, with the relaxed crystal held. 14 runs were made, in cells of up to 40 atoms. The k-meshes have 12 to 24 points.", "The remaining notes are on the crystal's structure and ground state.", "The gap of a halide in r²SCAN is typically 25 to 35% too narrow, by our tests.", "r²SCAN can choose the wrong magnetic order, or give one to a crystal that really has none."], "caution": "The crystal's structure or ground state is in some doubt; see the notes after the results.", "values": {"curie_temperature_K": null}, "structure": {"cell": {"a": 11.447, "b": 6.668, "c": 6.787, "beta": 124}, "sites": [["Rb", "2a", 0, 0, 0], ["Rb", "4i", 0.2458, 0, 0.7246], ["Gd", "2d", 0, 0.5, 0.5], ["F", "4i", 0.2851, 0, 0.1671], ["F", "8j", 0.0697, 0.2684, 0.3522]], "relaxed_in": "r²SCAN", "starting_structure": "a calculated one from the Open Quantum Materials Database"}, "ground_state": {"method": "r²SCAN", "program": "dft", "energy_above_hull_meV_per_atom": 30, "magnetic_order": "ferromagnetic", "kind_of_order_is_decided_in_this_method": false}, "notes_on_the_results": {"notes": ["They are fitted to E = −Σ J e·e over pairs of unit vectors, so a positive J favours parallel spins. There are 4 couplings, out to 6.8 Å, which take in those of longer bonds. Of the couplings, 1 is too small to tell from none, and taken as none. The fit misses the energies by 0.00 meV per spin, where those energies span 0.00 meV per spin. The spins are Gd 7.0 μB, by the orders' net moments.", "No coupling reaches 0.01 meV, so its spins are as good as free, and there are no values.", "The remaining notes are on the crystal's structure and ground state.", "Another structure of this formula, one built by analogy in space group P2_1/c, lies 8 meV per atom below the crystal.", "The magnetic order is undecided, since the lowest states are too close to rank with confidence."]}, "run_times": {"this_property": ["r²SCAN single point, 8 runs (spin-polarised): from 4 s (20 atoms, 24 k-points) to 27 s (40 atoms, 12 k-points) on 16 vCPUs, summing to 2.4 min.", "r²SCAN single point, 6 runs (20 atoms, 24 k-points, spin-polarised): 21 to 23 s each on 4 vCPUs (Intel Xeon), summing to 2.2 min.", "Together these used 47 vCPU-minutes."]}}